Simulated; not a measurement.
{"formula": "Ac2Fe2Si2C", "space_group": "C2/m", "property": "electric field gradients and quadrupole couplings", "method": {"name": "r²SCAN", "program": "dft", "known_error": "In our tests on 74 crystals, none a known magnet or with a U, 83 quadrupole couplings lay typically 10% from the measured ones, but small ones can be far off, and in four salts with nearly degenerate d orbitals Fe's Mössbauer splittings were mostly 1.6 to 3 times too large."}, "notes": ["The gradients are for atoms at rest. Vzz is the tensor's principal value of largest size.", "We haven't compared a gradient at Ac with measurement, so the known error doesn't cover it.", "The gradients are those of the magnetic state, whose order, uneven filling of the orbitals or slight distortion can give a site a gradient or an asymmetry that the structure's symmetry forbids. Where it makes a site's atoms differ, the largest is given.", "The values leave out spin–orbit coupling.", "The remaining notes are on the crystal's structure and ground state.", "r²SCAN can give a metal moments that are too large, or that the real one lacks, and can choose the wrong order."], "caution": "Some of these results are doubtful; see the notes after them.", "structure": {"cell": {"a": 11.514, "b": 4.156, "c": 7.397, "beta": 127.49}, "sites": [["Ac", "4i", 0.4464, 0, 0.6984], ["Fe", "4i", 0.1846, 0, 0.0817], ["Si", "4i", 0.1987, 0, 0.7743], ["C", "2a", 0, 0, 0]], "relaxed_in": "r²SCAN", "starting_structure": "a calculated one from the Alexandria database"}, "values": {"sites": {"Ac": {"Vzz_1e21_V_per_m2": 10.6, "asymmetry": 0.42, "Vzz_axis": "at 68° to its shortest bond (to C)"}, "Fe": {"Vzz_1e21_V_per_m2": -3.05, "asymmetry": 0.49}, "Si": {"Vzz_1e21_V_per_m2": 3.09, "asymmetry": 0.91}, "C": {"Vzz_1e21_V_per_m2": -2.58, "asymmetry": 0.08}}}, "ground_state": {"method": "r²SCAN", "program": "dft", "energy_above_hull_meV_per_atom": 0, "magnetic_order": "antiferromagnetic"}, "notes_on_the_results": {"notes": ["At Fe, Si and C, a coarser mesh of k-points may change the gradient by up to a quarter, or by 0.04 × 10²¹ V/m² where it is small.", "Where the asymmetry is near 1, Vzz's sign and axis say little.", "The remaining notes are on the crystal's structure and ground state.", "In its magnetic order, a distortion strains the crystal by up to 0.6% and shifts atoms by up to 0.04 Å, which is averaged out in the structure that is given."]}, "run_times": {"this_property": ["r²SCAN single point with electric field gradients, 2 runs (14 atoms, spin-polarised): 1.9 min (320 k-points) and 2.5 min (770 k-points) on 16 vCPUs (Intel Xeon)."]}}